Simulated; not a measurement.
{"material": "amorphous Dy₀.₈Ta₀.₂O₁.₇ on GaN", "family": "amorphous insulators on GaN and silicon carbide", "design": {"channel": "GaN", "host": "Dy", "guest": "Ta", "share": 0.2, "nitrogen": 0}, "what": "one cell of amorphous Dy₀.₈Ta₀.₂O₁.₇", "formula": "Dy29Ta7O61", "method": "Quenched from the melt with the learned potential PET-MAD, which also gave the vibrations, and relaxed with its cell in r²SCAN (our DFT code). The gap with vibrations is from one snapshot, so its difference from the gap at rest is noisy. A gap is at Γ. It passes over one filled level for every 20 anions, and up to as many empty ones that are spread over fewer than ten atoms. The optical permittivity is from r²SCAN in VASP.", "check_against_measurements": {"summary": "Barriers for holes were compared with 18 photoemission values from three groups, mostly of simple oxides on GaN. A change of insulator within one group's values was 0.63 eV off, against 1.03 eV for predicting no change, but among the metal oxides alone it was hardly better than predicting no change. Barriers for electrons failed the same check (1.6 eV off, no better than no change), and oxynitrides, the interface's own dipole and the other properties are unchecked.", "properties": {"barrier for holes": {"bar": "missed, with an error in a change of 0.63 eV, where 0.5 was allowed and predicting no change gives 1.03", "least_change_taken_as_resolved": "0.65 eV"}}, "failed": {"barrier for electrons": "an error in a change of 1.63 eV, against a bar of 0.50 and 1.60 for predicting no change"}}, "known_limit": "Against 12 measured cases on GaN and SiC, ten of this method's conduction edges were within about 0.8 eV, as often high as low. MgO's was about 3 eV too low, and that of an oxide of Al and Ti 1.5 eV too high. So a change in the barrier for electrons between insulators was no better than predicting none. Where our DFT code holds a lanthanide's 4f shell in the core, it uses pslibrary's PAW files with an added f projector. That projector was set by agreement with VASP, so a repeat in VASP isn't wholly independent.", "caveats": ["The learned potential treated Dy as Y. DFT has Dy with its 4f shell in the core, so the edges leave out any 4f levels.", "By our own rule, a cell is partly crystallised if its cations' strongest Bragg peak is over half a perfect crystal's. Glassy ones have 0.15 to 0.4 of it, and some lie between.", "The hybrid's gaps of these glasses can miss those of real films by about 2 eV either way. Silica's is 9.9 eV against a measured 8.9 (Afanas'ev and Stesmans, 2000), and MgO's barriers on GaN are 2.3 eV for holes and 0.1 for electrons, against a measured 1.2 and 2.8 (Supardan and colleagues, 2019)."], "quench_ps": 14.1, "partly_crystallised": false, "density_g_cm3": 8.001, "optical_permittivity_zz": 3.774, "gap_ev": {"r2scan": 4.159, "hse06": 5.186, "dielectric_dependent_pbe0": 6.066, "dielectric_dependent_pbe0_with_vibrations": 5.75}, "cations": {"Dy": {"anions_around": 6.172, "median_bond_angstrom": 2.285}, "Ta": {"anions_around": 5.429, "median_bond_angstrom": 1.969}}, "largest_force_left_ev_angstrom": 0.044, "structure_from_learned_potential": {"lattice_angstrom": [[11.335, 0.0, 0.0], [0.0, 11.335, 0.0], [0.0, 0.0, 11.335]], "sites_fractional": [["O", 0.4824, 0.8201, 0.9366], ["Dy", 0.6282, 0.9265, 0.8413], ["O", 0.7143, 0.3735, 0.8715], ["O", 0.2746, 0.2898, 0.46], ["Dy", 0.1386, 0.5863, 0.0548], ["Ta", 0.2762, 0.8943, 0.2939], ["O", 0.4787, 0.7742, 0.5317], ["Dy", 0.9434, 0.3759, 0.2662], ["O", 0.7839, 0.264, 0.3137], ["O", 0.335, 0.3235, 0.229], ["Dy", 0.1382, 0.1223, 0.4846], ["O", 0.3504, 0.5352, 0.3284], ["O", 0.6297, 0.5294, 0.3268], ["O", 0.2649, 0.052, 0.3457], ["O", 0.4404, 0.5277, 0.5796], ["Dy", 0.3815, 0.6795, 0.8906], ["Dy", 0.8661, 0.734, 0.8179], ["Dy", 0.8365, 0.8236, 0.5655], ["O", 0.1399, 0.628, 0.6497], ["Dy", 0.8139, 0.3217, 0.7041], ["O", 0.0181, 0.074, 0.0023], ["O", 0.9334, 0.8428, 0.0893], ["Ta", 0.2349, 0.4176, 0.3356], ["Dy", 0.3224, 0.3655, 0.9365], ["O", 0.3273, 0.7784, 0.7047], ["O", 0.9831, 0.1165, 0.6047], ["O", 0.8482, 0.4816, 0.4144], ["O", 0.4799, 0.0651, 0.9488], ["O", 0.2121, 0.75, 0.9612], ["Ta", 0.7713, 0.6194, 0.3464], ["Ta", 0.3822, 0.9075, 0.5906], ["O", 0.1412, 0.8146, 0.2287], ["Dy", 0.4836, 0.4662, 0.1932], ["O", 0.8032, 0.0453, 0.2447], ["O", 0.1599, 0.964, 0.8463], ["O", 0.8529, 0.5891, 0.2005], ["O", 0.9691, 0.2437, 0.8375], ["O", 0.1206, 0.4093, 0.9646], ["O", 0.4207, 0.2473, 0.7889], ["Ta", 0.6336, 0.5059, 0.9353], ["Dy", 0.6095, 0.1, 0.5933], ["Dy", 0.3835, 0.3557, 0.6256], ["Dy", 0.9843, 0.0365, 0.7757], ["O", 0.1637, 0.5075, 0.4598], ["O", 0.7376, 0.7815, 0.2716], ["O", 0.4313, 0.8362, 0.2665], ["Ta", 0.0527, 0.2427, 0.9774], ["O", 0.0324, 0.6379, 0.8804], ["Dy", 0.8369, 0.0087, 0.0447], ["Dy", 0.8746, 0.1227, 0.4332], ["O", 0.6806, 0.1224, 0.7714], ["O", 0.7036, 0.1678, 0.0583], ["O", 0.2781, 0.4443, 0.7703], ["O", 0.7272, 0.9743, 0.4929], ["O", 0.4803, 0.9777, 0.7106], ["O", 0.8647, 0.6497, 0.6533], ["O", 0.1182, 0.4654, 0.2224], ["Dy", 0.9513, 0.8512, 0.286], ["Dy", 0.9874, 0.5615, 0.534], ["O", 0.7538, 0.2241, 0.5488], ["O", 0.5671, 0.2907, 0.2644], ["O", 0.6937, 0.793, 0.7211], ["Dy", 0.4833, 0.9349, 0.0909], ["O", 0.5171, 0.3839, 0.0025], ["O", 0.6857, 0.4489, 0.6192], ["O", 0.5371, 0.5726, 0.8217], ["O", 0.5123, 0.2514, 0.5099], ["Dy", 0.2998, 0.6413, 0.5245], ["Ta", 0.6809, 0.1644, 0.2191], ["O", 0.8342, 0.9412, 0.8642], ["O", 0.3242, 0.542, 0.0307], ["O", 0.6757, 0.8964, 0.042], ["O", 0.0297, 0.2508, 0.3792], ["O", 0.265, 0.0312, 0.6244], ["Dy", 0.6652, 0.3677, 0.4472], ["O", 0.2671, 0.8337, 0.4568], ["Dy", 0.4161, 0.1831, 0.3505], ["O", 0.9207, 0.7139, 0.4174], ["Dy", 0.751, 0.7229, 0.0898], ["O", 0.766, 0.611, 0.9278], ["O", 0.0088, 0.9833, 0.4022], ["O", 0.2186, 0.1982, 0.9447], ["O", 0.9697, 0.4148, 0.6544], ["Dy", 0.6078, 0.6257, 0.6321], ["Dy", 0.1332, 0.9115, 0.0373], ["Dy", 0.1422, 0.78, 0.7676], ["Dy", 0.0905, 0.4817, 0.7789], ["O", 0.5552, 0.0554, 0.2511], ["Dy", 0.5906, 0.8628, 0.3913], ["O", 0.9541, 0.286, 0.0996], ["O", 0.4712, 0.0025, 0.4768], ["O", 0.2917, 0.9619, 0.1287], ["O", 0.6949, 0.7095, 0.4776], ["Dy", 0.327, 0.0744, 0.825], ["O", 0.9809, 0.8567, 0.6984], ["Dy", 0.5864, 0.2203, 0.9034], ["O", 0.6003, 0.5859, 0.0835]]}, "structure_after_r2scan": {"lattice_angstrom": [[11.286, -0.073, 0.054], [-0.073, 11.081, 0.109], [0.054, 0.109, 11.543]], "sites_fractional": [["O", 0.4848, 0.8172, 0.9401], ["Dy", 0.6293, 0.9259, 0.8432], ["O", 0.7131, 0.3779, 0.875], ["O", 0.2791, 0.2801, 0.4701], ["Dy", 0.1398, 0.5859, 0.0506], ["Ta", 0.274, 0.8929, 0.2925], ["O", 0.4775, 0.7721, 0.5307], ["Dy", 0.9396, 0.3926, 0.2543], ["O", 0.7912, 0.2626, 0.3169], ["O", 0.3297, 0.3161, 0.2388], ["Dy", 0.1448, 0.1186, 0.4865], ["O", 0.344, 0.5257, 0.3342], ["O", 0.6265, 0.5315, 0.33], ["O", 0.267, 0.0519, 0.3431], ["O", 0.438, 0.5275, 0.5832], ["Dy", 0.3785, 0.6819, 0.8858], ["Dy", 0.8639, 0.7352, 0.814], ["Dy", 0.838, 0.8251, 0.5649], ["O", 0.1413, 0.6255, 0.6444], ["Dy", 0.8068, 0.3236, 0.7067], ["O", 0.0169, 0.0722, 0.9969], ["O", 0.9333, 0.8438, 0.0911], ["Ta", 0.2129, 0.397, 0.3373], ["Dy", 0.3231, 0.3649, 0.9316], ["O", 0.3298, 0.7841, 0.7127], ["O", 0.9873, 0.1226, 0.6004], ["O", 0.847, 0.4814, 0.4153], ["O", 0.4799, 0.059, 0.9488], ["O", 0.2103, 0.7534, 0.9581], ["Ta", 0.7686, 0.6225, 0.3496], ["Ta", 0.3815, 0.9044, 0.5912], ["O", 0.135, 0.8173, 0.2317], ["Dy", 0.4751, 0.4653, 0.2028], ["O", 0.8109, 0.0423, 0.2422], ["O", 0.1563, 0.9654, 0.8439], ["O", 0.854, 0.5848, 0.205], ["O", 0.9712, 0.2515, 0.8381], ["O", 0.1226, 0.4118, 0.962], ["O", 0.425, 0.2455, 0.7919], ["Ta", 0.6273, 0.5068, 0.9402], ["Dy", 0.6117, 0.0983, 0.5975], ["Dy", 0.3833, 0.3502, 0.6264], ["Dy", 0.986, 0.0405, 0.7747], ["O", 0.1577, 0.5032, 0.4554], ["O", 0.7351, 0.7824, 0.2701], ["O", 0.4296, 0.8313, 0.2693], ["Ta", 0.0528, 0.2446, 0.9767], ["O", 0.0314, 0.6385, 0.872], ["Dy", 0.836, 0.0107, 0.0426], ["Dy", 0.8735, 0.1229, 0.4387], ["O", 0.6846, 0.1262, 0.7741], ["O", 0.7008, 0.1687, 0.0632], ["O", 0.2728, 0.4346, 0.766], ["O", 0.7314, 0.9807, 0.488], ["O", 0.4814, 0.9779, 0.7101], ["O", 0.8636, 0.6499, 0.6525], ["O", 0.1177, 0.4744, 0.2161], ["Dy", 0.9461, 0.8612, 0.2842], ["Dy", 0.9875, 0.5626, 0.5321], ["O", 0.7575, 0.2255, 0.5522], ["O", 0.5712, 0.2889, 0.2694], ["O", 0.6939, 0.7996, 0.716], ["Dy", 0.4862, 0.9291, 0.093], ["O", 0.513, 0.3798, 0.0052], ["O", 0.6807, 0.4479, 0.6199], ["O", 0.5339, 0.5721, 0.8241], ["O", 0.5167, 0.2501, 0.5146], ["Dy", 0.3012, 0.6314, 0.504], ["Ta", 0.6858, 0.1619, 0.2223], ["O", 0.8365, 0.9407, 0.8649], ["O", 0.3237, 0.543, 0.0254], ["O", 0.677, 0.8938, 0.0402], ["O", 0.0671, 0.2836, 0.3615], ["O", 0.264, 0.0297, 0.6227], ["Dy", 0.6679, 0.3674, 0.4489], ["O", 0.2676, 0.834, 0.458], ["Dy", 0.4208, 0.181, 0.3594], ["O", 0.9179, 0.72, 0.4163], ["Dy", 0.7553, 0.7189, 0.0916], ["O", 0.7612, 0.617, 0.9293], ["O", 0.0122, 0.9925, 0.3997], ["O", 0.2185, 0.1952, 0.9458], ["O", 0.9655, 0.4132, 0.6511], ["Dy", 0.6028, 0.6262, 0.6338], ["Dy", 0.1331, 0.9121, 0.0364], ["Dy", 0.1402, 0.7785, 0.7633], ["Dy", 0.087, 0.477, 0.7749], ["O", 0.562, 0.0474, 0.256], ["Dy", 0.5886, 0.8646, 0.3903], ["O", 0.9547, 0.2847, 0.0999], ["O", 0.475, 0.0051, 0.4795], ["O", 0.2933, 0.9588, 0.1291], ["O", 0.694, 0.7103, 0.479], ["Dy", 0.3307, 0.0684, 0.8246], ["O", 0.9809, 0.8622, 0.6946], ["Dy", 0.5862, 0.2195, 0.907], ["O", 0.5998, 0.5831, 0.088]]}, "run_times": ["r²SCAN and HSE06 on the channel's crystal in our DFT code (4 atoms): 11 s on 16 vCPUs (Intel Xeon).", "melt, quench and vibrations of the glass with PET-MAD, 6 runs (97 atoms): 867 to 1,412 s each on 4 vCPUs (Intel Xeon).", "r²SCAN relaxation of the glass in our DFT code, 6 runs (97 atoms): 192 to 1,013 s each on 16 vCPUs (Intel Xeon).", "levels of the glass in our DFT code, once with HSE06 and twice with dielectric-dependent PBE0, 6 runs (97 atoms): 287 to 488 s each on 16 vCPUs (Intel Xeon).", "melt and quench of the insulator on the channel with PET-MAD, 10 runs (285 atoms): 912 to 1,509 s each on 16 vCPUs (AMD EPYC, Intel Xeon).", "r²SCAN relaxation of the stack in our DFT code, 10 runs (375 atoms): 426 to 1,205 s each on 16 vCPUs (Intel Xeon)."]}